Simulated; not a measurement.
{"formula": "In2TeS2", "space_group": "I4_1md", "property": "piezoelectric response", "method": {"name": "r²SCAN+rVV10, from the Berry phases and stresses of strained cells, the Born charges and the vibrations at Γ, at 0 K, with the response to a field in r²SCAN", "program": "dft", "known_error": "In our tests of r²SCAN on three crystals like wurtzite, d₃₃ was 2 to 20% from the measured one, and a soft crystal's coefficients, or those whose electrons' and atoms' parts largely cancel, can be much further off."}, "notes": ["The coefficients are the independent ones of one domain, in Voigt's notation, with x along a and y in the plane of a and b. e is for a held strain, and d for a free crystal.", "The values leave out spin–orbit coupling.", "The remaining notes are on the crystal's structure and ground state.", "The gap in r²SCAN+rVV10 is typically 20 to 30% too narrow, by our tests."], "structure": {"cell": {"a": 7.529, "c": 10.933}, "sites": [["In", "8b", 0, 0.2285, 0], ["Te", "4a", 0, 0, 0.5844], ["S", "8b", 0, 0.2554, 0.2255]], "relaxed_in": "r²SCAN+rVV10", "starting_structure": "a calculated one, made by putting other elements into a structure from the Materials Project or the Crystallography Open Database and relaxing it with the learned potential PET-OMat"}, "values": {"largest_longitudinal_e_C_per_m2": 0.2, "largest_longitudinal_d_pC_per_N": 8.4, "largest_shear_d_pC_per_N": 11.9, "size_of_hydrostatic_d_pC_per_N": 1.2, "largest_longitudinal_g_mV_m_per_N": 127, "largest_thickness_coupling_k2_percent": 1.7, "largest_shear_thickness_coupling_k2_percent": 2.9, "largest_clamped_film_e31f_C_per_m2": 0.21, "largest_harvesting_figure_GPa": 0.7, "e_C_per_m2": {"e15": -0.11, "e31": -0.14, "e33": 0.2}, "d_pC_per_N": {"d15": -7.9, "d31": -4.8, "d33": 8.4}, "elastic_constants_GPa": {"C11": 40.9, "C12": 9.1, "C13": 11.3, "C33": 36.4, "C44": 14.3, "C66": 9.2}}, "ground_state": {"method": "r²SCAN+rVV10", "program": "dft", "energy_above_hull_meV_per_atom": 34, "magnetic_order": "none"}, "notes_on_the_results": {"notes": ["The longitudinal e is largest in size along c, at +0.20 C/m². Of that, −0.45 comes from the electrons with the atoms held, and +0.65 from the atoms' shifts, to which the vibration at 291 cm⁻¹ (81% S and 19% In, by kinetic energy) gives +0.69.", "A plate's most nearly longitudinal thickness vibration has a coupling k² of up to 1.7%, with the plate's normal along c. Along it, the static permittivity with the cell held is 7.1, and the stiffness against stretching is 36 GPa. A shear thickness vibration's k² is up to 2.9%, with the normal along (x, y, z) = (0.36, 0.36, 0.86).", "In a film that its substrate holds in the plane, the transverse coefficient e₃₁,f, which is the charge on its faces for a stretch in the plane, is up to 0.21 C/m² in size, with the film's normal along c. The harvesting figure e₃₁,f²/ε is up to 0.7 GPa, with the normal along c, where the film's relative permittivity is 7.2.", "In size, the largest longitudinal d is 8.4 pC/N, along c. The largest voltage coefficient g of a plate with electrodes on its faces, which is d over the free crystal's permittivity, both along its normal, is 127 mV m/N, along c. The largest shear coefficient of any cut is 11.9 pC/N in size, with the field along any direction 31° from c, and the shear in a plane that contains the field. The hydrostatic coefficient, which is the polarisation that an equal pressure on all sides gives, is 1.2 pC/N in size. For a field along the polar axis, in whichever sense gives the larger result, the least of the three principal strain coefficients is −4.8 pC/N."]}, "run_times": {"this_property": ["r²SCAN+rVV10 finite-difference Γ-point phonons with their ground state (10 atoms, 75 k-points): 2.0 min on 16 vCPUs (AMD EPYC).", "r²SCAN DFPT permittivity and Born charges with their ground state (10 atoms, 75 k-points, 144-point k-mesh for the field's response in a reduced basis): 2.1 min on 16 vCPUs (AMD EPYC).", "r²SCAN+rVV10 single point with Berry-phase polarisation, 5 runs (10 atoms, 4×4×4 k-mesh): 29 s to 1.7 min each on 4 vCPUs, summing to 5.0 min.", "Together these used 86 vCPU-minutes."]}}